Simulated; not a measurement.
{"material": "Li5Ni3N3", "space_group": "P-62m (189)", "method": "Plane-wave PAW DFT in our DFT code, on a perfect, fully ordered crystal, which may really be disordered, or stable only at another pressure or temperature. The main method, r²SCAN, relaxed it at 0 K within its space group, and searched its primitive cell for a lower electronic or magnetic state. Its Fermi surface is in r²SCAN, PBEsol, LAK (the meta-GGA of Lebeda, Aschebrock and Kümmel) and HSE06, all from that structure and any moments, with no further search. Spin–orbit coupling is left out unless it's named. The interpolated bands were cut into sheets at a row of energies, for a thermal mean at 295 K, and Chambers's formula was summed over the electrons' semiclassical orbits on them, without magnetic breakdown. Except in any section on phonons, the scattering isn't calculated. Every state is assumed to have either the same mean free path λ or the same relaxation time, whose size then cancels from the weak-field Hall coefficient. The Hall tensors for assumed scattering in r²SCAN, PBEsol, LAK and HSE06, at 295 and 0 K, and any bands' parts of them, come instead from further runs, in which our own code summed the weak-field limit of Chambers's formula over the sheets' triangles, with no orbits. Those sheets were cut at the usual accuracy.", "definitions": "The Hall tensor R is that of E = (R B) × J, and is negative for electrons. Its mean is a third of its trace. The Hall density is 1/|eR|, from that mean, and counts the carriers only for a single round pocket. ρλ is the resistivity times an equal path, and its mean is that of the mean conductivity. The Hall mobility is the size of the mean R over the mean resistivity, so in an anisotropic metal it mixes directions. It's left out where the anisotropy is extreme, or puts it above the mobility for every choice of axes. The ballistic conductance is per area of the named plane. x lies along a, y in the plane of a and b, and z at right angles to both.", "tests": "Our tests, as shares of a Hall tensor's largest component (or of 0.5e-10 m³/C, if that is more), for assumed scattering: in the main method, finer meshes and sheets moved about 4,000 metals' tensors at 0 K by a median 0.3%, about one in 100 by over 10%, and the worst by 56%. Our own sum over the triangles stands in for the orbits where the usual sheets failed, where ρλ differs over tenfold between directions, or where the tensors at 0 and 295 K lie very far apart. In PBEsol, VASP with BoltzTraP2 repeated 131 cells of up to 8 atoms within a median 2.5% for equal paths and 5% for equal times, though a tenth were over about 20% off, and the worst 73%. The finer settings moved the mean transverse magnetoresistance at 100 T nm by a median 0.3% of itself and up to 20%, where it's over 0.001%. HSE06's k-mesh is twice as coarse as the others', and neither it nor the phonons' meshes were tested.", "lab_check": "Our Hall coefficients missed their lab check, which was fixed beforehand for equal paths. In 15 nonmagnetic compounds at room temperature, two of them silicides and none an aluminide, the main method's differed from the measured ones by a median 59%, with one sign wrong, and 5 of 14 elements' signs were wrong too. For equal times the compounds' differed by 57%, with no sign wrong. With the phonons' own scattering they differed by 39%, with no sign wrong, in the 14 that gave a value. Most of the measurements are of films or were read off figures, and three doubtful ones were left out. Other studies of three of our worst misses, which we looked for only afterwards, differ from those used by up to tenfold and lie nearer to ours, so these figures may overstate our errors up to twofold.", "doubts": ["Some of these results are doubtful; see the notes after them."], "with_the_phonons'_scattering": "Its phonons weren't calculated, so its stability is unchecked too.", "Hall_coefficient_at_295_K_for_assumed_scattering_1e-10_m3_C": {"r²SCAN": {"equal_mean_free_paths": {"field along a": 0.098, "field along c": -16.2, "mean": -5.35}, "equal_relaxation_times": {"field along a": -0.542, "field along c": -18.7, "mean": -6.59}}, "PBEsol": {"equal_mean_free_paths": {"field along a": 0.118, "field along c": -17.3, "mean": -5.67}, "equal_relaxation_times": {"field along a": -0.583, "field along c": -20.1, "mean": -7.11}}, "LAK": {"equal_mean_free_paths": {"field along a": 0.086, "field along c": -16.0, "mean": -5.26}, "equal_relaxation_times": {"field along a": -0.505, "field along c": -18.2, "mean": -6.4}}, "HSE06": {"equal_mean_free_paths": {"field along a": 0.081, "field along c": -13.8, "mean": -4.55}, "equal_relaxation_times": {"field along a": -0.303, "field along c": -14.9, "mean": -5.18}}}, "its_mean_for_equal_paths": {"sign": "All 4 methods with a value have it negative, though they share that assumption.", "range_across_methods_1e-10_m3_C": 1.12, "as_percent_of_their_mean_size": 22.0}, "from_that_mean": {"r²SCAN": {"sign": "as of electrons", "Hall_density_1e22_per_cm3": 1.17, "Hall_density_per_atom": 0.133}, "PBEsol": {"sign": "as of electrons", "Hall_density_1e22_per_cm3": 1.1, "Hall_density_per_atom": 0.125}, "LAK": {"sign": "as of electrons", "Hall_density_1e22_per_cm3": 1.19, "Hall_density_per_atom": 0.135}, "HSE06": {"sign": "as of electrons", "Hall_density_1e22_per_cm3": 1.37, "Hall_density_per_atom": 0.156}}, "by_band_in_r²SCAN_for_equal_paths": {"about": "The bands near the Fermi level, upwards in energy, but for those with next to no part. Two that a screw axis sticks together on a face of the zone count as one.", "bands": [{"percent_of_the_conductivity": 17.6, "part_of_the_mean_Hall_coefficient_1e-10_m3_C": -4.04}, {"percent_of_the_conductivity": 16.7, "part_of_the_mean_Hall_coefficient_1e-10_m3_C": -0.223}, {"percent_of_the_conductivity": 16.5, "part_of_the_mean_Hall_coefficient_1e-10_m3_C": -0.781}, {"percent_of_the_conductivity": 16.4, "part_of_the_mean_Hall_coefficient_1e-10_m3_C": -0.252}, {"percent_of_the_conductivity": 16.4, "part_of_the_mean_Hall_coefficient_1e-10_m3_C": -0.043}, {"percent_of_the_conductivity": 16.4, "part_of_the_mean_Hall_coefficient_1e-10_m3_C": -0.013}]}, "magnetoresistance": {"about": "The rise of the resistivity in a field, in % and to no finer than 0.001, for equal paths. It depends only on the field times the path. A mean is over fields and currents along x, y and z. These values have no lab check.", "transverse_mean": {"r²SCAN": {"100 T nm": 1.4, "1000 T nm": 71.0}, "PBEsol": {"100 T nm": 1.4, "1000 T nm": 70.0}, "LAK": {"100 T nm": 1.4, "1000 T nm": 70.0}, "HSE06": {"100 T nm": 1.7, "1000 T nm": 72.0}}, "longitudinal_mean": {"r²SCAN": {"100 T nm": 0.98, "1000 T nm": 36.0}, "PBEsol": {"100 T nm": 0.95, "1000 T nm": 35.0}, "LAK": {"100 T nm": 0.96, "1000 T nm": 36.0}, "HSE06": {"100 T nm": 1.2, "1000 T nm": 37.0}}, "in_r²SCAN_at_100_T_nm": {"field along x": {"current along x": 1.5, "current along y": 4.1, "current along z": 0.002}, "field along y": {"current along x": 4.2, "current along y": 1.4, "current along z": 0.002}, "field along z": {"current along x": 0.14, "current along y": 0.14, "current along z": 0.0}}}, "Fermi_surface": {"r²SCAN": {"rho_lambda_1e-16_ohm_m2": {"along a": 210.0, "along c": 3.98, "mean": 11.5}, "mean_speed_1e5_m_s": 6.13, "ballistic_conductance_1e15_S_m2": {"(0001)": 1.28, "(10-10)": 0.117, "(11-20)": 0.122, "(10-11)": 1.09}}, "PBEsol": {"rho_lambda_1e-16_ohm_m2": {"along a": 184.0, "along c": 3.99, "mean": 11.5}, "mean_speed_1e5_m_s": 5.84, "ballistic_conductance_1e15_S_m2": {"(0001)": 1.28, "(10-10)": 0.121, "(11-20)": 0.127, "(10-11)": 1.09}}, "LAK": {"rho_lambda_1e-16_ohm_m2": {"along a": 237.0, "along c": 3.97, "mean": 11.5}, "mean_speed_1e5_m_s": 6.16, "ballistic_conductance_1e15_S_m2": {"(0001)": 1.28, "(10-10)": 0.111, "(11-20)": 0.115, "(10-11)": 1.09}}, "HSE06": {"rho_lambda_1e-16_ohm_m2": {"along a": 219.0, "along c": 3.97, "mean": 11.5}, "mean_speed_1e5_m_s": 7.84, "ballistic_conductance_1e15_S_m2": {"(0001)": 1.28, "(10-10)": 0.12, "(11-20)": 0.125, "(10-11)": 1.09}}}, "at_0_K": {"Hall_coefficient_1e-10_m3_C": {"r²SCAN": {"equal_mean_free_paths": {"field along a": 0.098, "field along c": -16.2, "mean": -5.33}, "equal_relaxation_times": {"field along a": -0.539, "field along c": -18.6, "mean": -6.57}}}, "largest_change_of_a_component_with_finer_meshes_and_sheets_in_r²SCAN": {"equal_mean_free_paths": {"1e-10_m3_C": 0.061, "percent_of_the_largest_component": 0.4}, "equal_relaxation_times": {"1e-10_m3_C": 0.071, "percent_of_the_largest_component": 0.4}}}, "copper_calculated_likewise": {"Hall_coefficient_at_295_K_1e-10_m3_C": {"with_the_phonons'_scattering": {"r²SCAN": -0.399, "PBEsol": -0.389, "RPBE": -0.477}, "equal_mean_free_paths": {"r²SCAN": -0.357, "PBEsol": -0.358, "LAK": -0.35, "HSE06": -0.375}, "equal_relaxation_times": {"r²SCAN": -0.452, "PBEsol": -0.453, "LAK": -0.444, "HSE06": -0.472}}, "transverse_magnetoresistance_at_100_T_nm_percent": {"r²SCAN": 0.027, "PBEsol": 0.027, "LAK": 0.027, "HSE06": 0.028}}, "structure_in_r²SCAN": {"conventional_cell": {"lengths_A": [6.475, 6.475, 3.4421], "angles_deg": [90.0, 90.0, 120.0]}, "primitive_vectors_A": [[6.475, 0.0, 0.0], [-3.2375, 5.6076, 0.0], [0.0, 0.0, 3.4421]], "fractional_sites": [["Li", 0.3333, 0.6667, 0.0], ["Li", 0.6667, 0.3333, 0.0], ["Li", 0.2634, 0.0, 0.0], ["Li", 0.0, 0.2634, 0.0], ["Li", 0.7366, 0.7366, 0.0], ["Ni", 0.6329, 0.0, 0.5], ["Ni", 0.0, 0.6329, 0.5], ["Ni", 0.3671, 0.3671, 0.5], ["N", 0.634, 0.0, 0.0], ["N", 0.0, 0.634, 0.0], ["N", 0.366, 0.366, 0.0]]}, "notes_on_the_results": {"doubts": ["In HSE06 the program warned of a possible lower state, with a gap or unpaired spins, though true metals can get that warning too. None was searched for.", "For a field along at least one axis, the Hall coefficient's sign depends on the scattering.", "In r²SCAN its ρλ differs 53-fold between directions, so a polycrystal's Hall coefficient can lie far from this mean.", "In r²SCAN, PBEsol, LAK and HSE06 it conducts so poorly in some direction that the Hall components with the current or the Hall voltage along it, and so their mean, may be numerically unsure."]}, "run_times": ["r²SCAN relaxation of the crystal, with a search for lower electronic states, in our DFT code (11 atoms): 354 s on 32 vCPUs (Intel Xeon).", "r²SCAN Fermi sheets at 295 K, with their orbits in a magnetic field, in our DFT code (11 atoms): 197 s on 16 vCPUs (AMD EPYC 9755).", "r²SCAN Fermi sheets at 0 K, with their orbits in a magnetic field, in our DFT code, 2 runs (11 atoms): 12 to 22 s each on 16 vCPUs (AMD EPYC).", "PBEsol Fermi sheets at 295 K, with their orbits in a magnetic field, in our DFT code (11 atoms): 54 s on 16 vCPUs (Intel Xeon).", "LAK Fermi sheets at 295 K, with their orbits in a magnetic field, in our DFT code (11 atoms): 44 s on 16 vCPUs (AMD EPYC 9R45).", "HSE06 Fermi sheets at 295 K, with their orbits in a magnetic field, in our DFT code (11 atoms): 503 s on 16 vCPUs (Intel Xeon).", "r²SCAN Fermi sheets at 295 K, for the sum over their triangles, in our DFT code (11 atoms): 109 s on 16 vCPUs (Intel Xeon).", "PBEsol Fermi sheets at 295 K, for the sum over their triangles, in our DFT code (11 atoms): 124 s on 16 vCPUs (Intel Xeon).", "LAK Fermi sheets at 295 K, for the sum over their triangles, in our DFT code (11 atoms): 66 s on 16 vCPUs (AMD EPYC).", "HSE06 Fermi sheets at 295 K, for the sum over their triangles, in our DFT code (11 atoms): 450 s on 16 vCPUs (Intel Xeon).", "r²SCAN Fermi sheets at 0 K, for the sum over their triangles, in our DFT code (11 atoms): 54 s on 16 vCPUs (Intel Xeon)."]}